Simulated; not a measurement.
{"formula": "LaAl3(BO3)4", "space_group": "R32", "property": "spin–orbit splittings at the band edges", "method": {"name": "r²SCAN with spin–orbit coupling", "program": "dft", "known_error": "In our tests on 11 semiconductors with no atom heavier than tellurium, r²SCAN's split-off energies were typically 5% under the measured ones (in Carrier and Wei, arXiv:cond-mat/0403409), while its gaps are usually too narrow, and its spin splittings have had only one test against measurement (Sakano et al., arXiv:1205.3005)."}, "notes": ["The bands, and so the gap, were made self-consistent with spin–orbit coupling, with no atom moved.", "Coordinates of k are in the reciprocal axes of the conventional cell.", "The remaining notes are on the crystal's structure and ground state.", "The gap in r²SCAN is typically 20 to 30% too narrow, by our tests."], "values": {"r²SCAN_gap_without_the_coupling_eV": 5.41, "r²SCAN_gap_with_the_coupling_eV": 5.38, "valence_top_at": "Γ", "conduction_bottom_at": "near k = (0, 0, 0.56)", "valence_spin_splitting_meV": 0, "valence_spin_splitting_coefficient_α_eV_Å": "under 0.05", "conduction_spin_splitting_meV": 43}, "structure": {"cell": {"a": 9.366, "c": 7.357}, "sites": [["La", "3a", 0, 0, 0], ["Al", "9d", 0.5567, 0, 0], ["B", "3b", 0, 0, 0.5], ["B", "9e", 0.4402, 0, 0.5], ["O", "9e", 0.589, 0, 0.5], ["O", "9e", 0.8514, 0, 0.5], ["O", "18f", 0.0345, 0.2225, 0.195]], "relaxed_in": "r²SCAN", "starting_structure": "a calculated one from the Alexandria database"}, "ground_state": {"method": "r²SCAN", "program": "dft", "energy_above_hull_meV_per_atom": 0, "magnetic_order": "none"}, "notes_on_the_results": {"notes": ["Without the coupling, neither edge is a threefold level that lies clear of the other bands, so no split-off energy is given.", "Spins at the valence edge: the band's two branches lie within 1 meV of each other. Near Γ they have no splitting that is linear in k, or one with a coefficient under 0.05 eV Å. The fit gives about 0.026, which is too small to be resolved here.", "Spins at the conduction edge: the band's two branches lie 43 meV apart, with their spins along [0 0 1]. The edge is a valley away from the k-points at which time reversal makes them meet, so it has no linear coefficient. Of such points the band comes nearest to the edge at Γ, 60 meV higher, near which its branches part by 2αk, with α of 0.14 eV Å along [0 0 1] and next to nothing across it."]}, "run_times": {"this_property": ["r²SCAN+SOC single point with band energies (20 atoms, 4×4×4 k-mesh, with a search for the band edges over many further k-points): 23 s on 16 vCPUs (AMD EPYC)."]}}